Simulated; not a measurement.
{"formula": "C8H8CuF6N4Sb", "space_group": "P-1", "property": "band gap under pressure", "method": {"name": "r²SCAN+rVV10, from cells of slightly less and more volume with the shape and atoms relaxed, at 0 K", "program": "dft", "known_error": "In our tests of r²SCAN on nine mostly stiff crystals without moments, the gap's dE/d ln V was on average 1.0 eV from the measured one and its dE/dP 7 meV per GPa, though a soft crystal's error per GPa can be many times that."}, "notes": ["The slopes leave out spin–orbit coupling, which can change them.", "The remaining notes are on the crystal's structure and ground state.", "r²SCAN+rVV10 puts Cu's and Ag's filled d levels too high, so such a compound's gap is typically 0.6 to 1.1 eV too narrow, and can close."], "caution": "Some of these results are doubtful; see the notes after them.", "structure": {"cell": {"a": 7.677, "b": 8.329, "c": 10.551, "alpha": 87.17, "beta": 85.87, "gamma": 68.04}, "sites": [["Cu", "2i", 0.2191, 0.0777, 0.2595], ["Sb", "2i", 0.0452, 0.6892, 0.2088], ["C", "2i", 0.1029, 0.6903, 0.6079], ["C", "2i", 0.1677, 0.7461, 0.8059], ["C", "2i", 0.2832, 0.5673, 0.5929], ["C", "2i", 0.3478, 0.6221, 0.7887], ["C", "2i", 0.3852, 0.1614, 0.0285], ["C", "2i", 0.4375, 0.8792, 0.4665], ["C", "2i", 0.515, 0.1302, 0.9264], ["C", "2i", 0.56, 0.8478, 0.5623], ["N", "2i", 0.0441, 0.7798, 0.7152], ["N", "2i", 0.3689, 0.0315, 0.1034], ["N", "2i", 0.3755, 0.0322, 0.4034], ["N", "2i", 0.407, 0.5315, 0.6827], ["H", "2i", 0.0039, 0.7176, 0.534], ["H", "2i", 0.1202, 0.8178, 0.8926], ["H", "2i", 0.2904, 0.292, 0.0497], ["H", "2i", 0.3896, 0.7807, 0.4372], ["H", "2i", 0.3279, 0.4989, 0.5044], ["H", "2i", 0.446, 0.5938, 0.8631], ["H", "2i", 0.5258, 0.2355, 0.8659], ["H", "2i", 0.6098, 0.7243, 0.6129], ["F", "2i", 0.0537, 0.1201, 0.9047], ["F", "2i", 0.0857, 0.4305, 0.8654], ["F", "2i", 0.1588, 0.2107, 0.6715], ["F", "2i", 0.1497, 0.4985, 0.3225], ["F", "2i", 0.1801, 0.8073, 0.2855], ["F", "2i", 0.2546, 0.5917, 0.0917]], "relaxed_in": "r²SCAN+rVV10", "starting_structure": "a measured one from the Crystallography Open Database"}, "values": {"gap_slope_with_pressure_meV_per_GPa": null, "gap_slope_with_log_volume_eV": null, "least_direct_gap_slope_with_log_volume_eV": null, "hydrostatic_bulk_modulus_GPa": null}, "ground_state": {"method": "r²SCAN+rVV10", "program": "dft", "energy_above_hull_meV_per_atom": 233, "band_gap_eV": 1.81, "band_gap_with_spin_orbit_eV": 1.78, "magnetic_order": "none"}, "notes_on_the_results": {"notes": ["Under pressure the cell's shape doesn't follow smoothly, so the numbers that follow may be far off, and don't count as results. With 2% less and more volume (steps of 0.02 in ln V), and the shape and atoms relaxed, the pressure changes by +0.29 and −0.24 GPa, which is a bulk modulus of 13.1 GPa. Each 1% of volume changes a by 0.12%, b by 0.18% and c by 0.68%, and the angles too. The r²SCAN+rVV10 gap changes by −38 meV when squeezed and by +15 meV when stretched. Those make no single slope. The squeezed side alone gives a dE/d ln V of 1.90 eV and the stretched side 0.74, and neither counts as a result. The least direct gap changes by −38 meV when squeezed and by +7 meV when stretched. Those make no single slope. The squeezed side alone gives a dE/d ln V of 1.89 eV and the stretched side 0.34, and neither counts as a result.", "Its elastic constants didn't settle whether the structure is mechanically stable, and these results are for it with its symmetry kept.", "The remaining notes are on the crystal's structure and ground state.", "The crystal's relaxation moved far from the starting structure.", "Its volume ends 5% smaller than in the measured structure from which it began. The calculation leaves out thermal and zero-point expansion."]}, "run_times": {"this_property": ["r²SCAN+rVV10 relaxation in a fixed cell, 11 runs (56 atoms, 75 k-points): from 23 s (1 step) to 3.9 min (8 steps) on 16 vCPUs, summing to 19 min.", "r²SCAN+rVV10 single point with band energies, 3 runs (56 atoms, 18 k-points): from 14 s to 30 s (both of those: bands at 53 k-points) on 16 vCPUs (AMD EPYC), summing to 63 s.", "Together these used 5.3 vCPU-hours."]}}